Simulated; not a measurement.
{"formula": "Sr2Al", "space_group": "C2/m", "property": "magnetic moments under pressure", "method": {"name": "r²SCAN, from cells of slightly less and more volume with the shape and atoms relaxed, at 0 K", "program": "dft", "known_error": "In our tests of r²SCAN on three strongly magnetic metals, the net moment's fall with pressure was within 12% of the measured one in two of them, but three times too small in YFe₂, and in 29 crystals whose d ln m/d ln V was 1 or more, another meta-GGA found no magnetic order in half, and typically differed by a factor of two in the rest."}, "caution": "The crystal's structure or ground state is in some doubt; see the notes after the results.", "values": {"log_moment_slope_with_log_volume": -1.43, "hydrostatic_bulk_modulus_GPa": 19.0}, "structure": {"cell": {"a": 17.116, "b": 4.516, "c": 6.705, "beta": 101.85}, "sites": [["Sr", "4i", 0.0835, 0, 0.2918], ["Sr", "4i", 0.3417, 0, 0.1731], ["Al", "4i", 0.2653, 0, 0.6115]], "relaxed_in": "r²SCAN", "starting_structure": "a calculated one from the Alexandria database"}, "ground_state": {"method": "r²SCAN", "program": "dft", "energy_above_hull_meV_per_atom": 21, "magnetic_order": "ferromagnetic", "kind_of_order_is_decided_in_this_method": false}, "notes_on_the_results": {"notes": ["With 2% less and more volume (steps of 0.02 in ln V), and the shape and atoms relaxed, in the same magnetic order, the pressure changes by +0.39 and −0.36 GPa, which is a bulk modulus of 19.0 GPa. Each 1% of volume changes a by 0.36%, b by 0.25% and c by 0.39%, and the angles too.", "The integral of the spin density's size, which is 0.26 μB per atom, changes by +2.85% when squeezed and by −2.88% when stretched, so d ln m/d ln V is −1.43. The net moment changes by +0.001 and −0.002 μB per formula unit.", "The remaining notes are on the crystal's structure and ground state.", "The magnetic order is undecided, since a rougher run with opposed spins, which are slight within the atomic spheres, ended near or below parallel spins and wasn't followed up. DFT often gives a metal weak moments that the real one lacks, so this one's may not be real."]}, "run_times": {"this_property": ["r²SCAN relaxation in a fixed cell, 7 runs (6 atoms, 405 k-points, spin-polarised): from 41 s to 99 s (both of those: 3 steps) on 16 vCPUs (Intel Xeon), summing to 6.9 min."]}}